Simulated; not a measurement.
{"formula": "YbGeI4", "space_group": "C2/m", "property": "spin–orbit splittings at the band edges", "method": {"name": "r²SCAN with spin–orbit coupling", "program": "dft", "known_error": "In our tests on 11 semiconductors with no atom heavier than tellurium, r²SCAN's split-off energies were typically 5% under the measured ones (in Carrier and Wei, arXiv:cond-mat/0403409), while its gaps are usually too narrow, and its spin splittings have had only one test against measurement (Sakano et al., arXiv:1205.3005)."}, "notes": ["The bands, and so the gap, were made self-consistent with spin–orbit coupling, with no atom moved.", "The remaining notes are on the crystal's structure and ground state.", "r²SCAN binds trivalent Yb too weakly, by about 0.6 eV for each Yb atom beyond its usual error, and divalent YbCl₂ by 0.4, in our tests against measurement.", "r²SCAN puts ytterbium's filled 4f states too high, so the real gap may be much wider than r²SCAN's.", "With spin–orbit coupling a gap in r²SCAN+rVV10 is usually too narrow, so it needn't be nearer the real one than the gap without."], "structure": {"cell": {"a": 15.755, "b": 4.32, "c": 7.506, "beta": 118.53}, "sites": [["Yb", "2a", 0, 0, 0], ["Ge", "2d", 0, 0.5, 0.5], ["I", "4i", 0.1262, 0, 0.4661], ["I", "4i", 0.3721, 0, 0.0457]], "relaxed_in": "r²SCAN+rVV10", "starting_structure": "a calculated one from the Open Quantum Materials Database"}, "values": {"r²SCAN_gap_without_the_coupling_eV": 0.27, "r²SCAN_gap_with_the_coupling_eV": 0.0}, "ground_state": {"method": "r²SCAN+rVV10", "program": "dft", "energy_above_hull_meV_per_atom": 26, "magnetic_order": "none"}, "notes_on_the_results": {"notes": ["With the coupling any gap is under 0.05 eV in this functional, so there are no band edges to tell of.", "The remaining notes are on the crystal's structure and ground state.", "Spin–orbit coupling takes the ground state's density of states at the Fermi level from 0.00 to 1.62 per eV per atom."]}, "run_times": {"this_property": ["r²SCAN single point, 2 runs (6 atoms): 12 s (48 k-points) and 21 s (200 k-points) on 4 vCPUs (Intel Xeon).", "r²SCAN single point with band energies (6 atoms, 108 k-points, bands at 146 k-points): 14 s on 16 vCPUs (Intel Xeon).", "r²SCAN single point with band energies (6 atoms, 108 k-points, bands at 20 k-points): 19 s on 4 vCPUs (Intel Xeon).", "r²SCAN+SOC single point with band energies (6 atoms, 64 k-points, with a search for the band edges over many further k-points): 9 s on 16 vCPUs (AMD EPYC).", "Together these used 9.6 vCPU-minutes."]}}